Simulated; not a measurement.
{"material": "amorphous SiO₂/largely crystalline HfO₂ with an oxide layer of 75% Nb and 25% Sn", "family": "dipole layers between amorphous silica and largely crystalline hafnia", "design": {"dopant": "Nb", "codopant": "Sn", "share": 25}, "added_cations_1e14_per_cm2": {"Nb": 5.44, "Sn": 1.81}, "method": "Learned potentials made this structure. NEP89 quenched the two films, and PET-MAD relaxed them, and then, with every mass set to 25 u, melted the middle of the stack at 5000 K, held it at 3200 K for 4.5 ps, cooled it to 1400 K in 9 ps and then to 100 K, and relaxed it. r²SCAN at 500 eV (PAW, Γ point, dipole correction) then relaxed it for up to 12 steps, towards 0.12 eV/Å. Atoms tagged 0 stayed where the potentials put them, and those tagged 2 moved as one body. The undoped stacks' and crystalline oxides' values were calculated beforehand in the DFT code, with the same PAW files. A threshold shift is the vacuum step of a blank, which is the same stack with a layer of HfO₂, less this stack's.", "check_against_measurements": "This method missed its check: for six elements, differences between mean shifts were 0.32 V off, where 0.25 was allowed and predicting no change gives 0.44. That supports a large change's direction, and not its size. The other quantities are unchecked. No measured shift was compared for Nb. No measured shift was compared for Sn.", "limits": "There is no silicon channel, gate metal or fixed charge, and the layer was put at the interface by hand. The potentials have no explicit long-range electrostatics. PET-MAD's energies favour large dipoles more than r²SCAN's do, so it probably exaggerates differences between layers. The slab's free faces can set its gap. The melt's height is fixed by an assumed volume for each oxide, which the added thickness mostly repeats.", "note": "This is one small glass. Its step scatters from glass to glass by 0.6 to 1.2 V, depending on the layer, so only the mean of many is a prediction. A state's shares are as the DFT code divides it among the atoms, and another division would give other shares.", "zero_of_the_shifts": "The blank only adds HfO₂ to HfO₂, which should shift nothing, yet its vacuum step lies 0.26 ± 0.05 V from that of the stack with no layer, for an unknown cause. So the zero of these shifts is unsure by about that much, and those from the blank were mostly more negative than the measured ones. This layer's mean shift is negative from the blank and positive from the stack with no layer, so the calculation doesn't show which way it moves a threshold.", "threshold_shift_of_all_cells_V": {"mean": -0.261, "standard_error": 0.077, "cells": 123, "mean_from_the_stack_with_no_layer": 0.012}, "left_out_of_the_mean_because": "the gap was under 0.2 eV", "r2SCAN": {"vacuum_step_hafnia_less_silica_eV": -3.019, "slab_gap_eV": 0.049, "highest_filled_state_shares": {"Si": 0.05, "O": 0.95, "Hf": 0.0, "Nb": 0.0, "Sn": 0.0}, "lowest_empty_state_shares": {"Si": 0.02, "O": 0.5, "Hf": 0.02, "Nb": 0.09, "Sn": 0.38}, "threshold_shift_V": 1.51, "largest_force_left_eV_per_angstrom": 0.157, "dopants": {"Nb": {"effective_coordination_number": 4.6, "oxygen_bond_angstrom": 1.913, "share_of_its_oxygens_on_Si": 0.46, "share_of_its_oxygens_on_Hf": 0.25}, "Sn": {"effective_coordination_number": 4.96, "oxygen_bond_angstrom": 2.025, "share_of_its_oxygens_on_Si": 0.1, "share_of_its_oxygens_on_Hf": 0.7}}, "Si_O_Si_bridges": 42, "oxygens_on_one_Si": 12, "O_O_bonds": 0}, "structure_from_the_learned_potentials": {"cell_angstrom": [10.5, 10.5, 30.0], "elements": "Si O O O O O O Si O Si O O Si O Si Si O O O O O O O Si O Si Si Si O Si O O Si O Si O O O Si Si O O O O O O Si Si O O O O O O Si Si O O O O O Si Si O O O O Si O Si O Si O Hf Hf O Hf Hf Hf O O Hf Hf O O Hf Hf O Hf O O O O O O O Hf O Hf Hf O O O Hf O O O O O O Hf O O Hf O O O Hf O O O Hf O O O Hf O Hf O O O O O O O Hf Hf O Hf Hf O O O O O O O O O O O O O O Nb Nb Sn O O Nb Nb O O O O O Nb O Nb Sn O", "tags": "000101010101000101100110101010011100000101101001111000110010110010111110122221212221221211212122211112212211221111111222222112211121212112212111111111111111111111111111111", "positions_angstrom": [[4.192, 7.309, 6.442], [10.113, 2.678, 7.118], [5.676, 0.878, 5.32], [9.15, 7.238, 12.404], [7.445, 2.252, 6.825], [6.65, 6.548, 12.504], [2.158, 2.069, 6.596], [7.676, 7.748, 12.926], [2.629, 6.923, 6.214], [1.659, 1.74, 12.796], [1.363, 6.406, 8.543], [3.658, 4.984, 8.059], [7.486, 5.762, 8.776], [6.693, 7.176, 8.663], [5.198, 10.013, 6.139], [8.229, 0.344, 9.942], [8.448, 8.192, 6.575], [7.333, 5.157, 10.283], [8.583, 4.696, 12.378], [10.499, 6.681, 6.175], [5.989, 3.708, 5.452], [1.908, 2.149, 11.25], [10.221, 5.619, 10.518], [3.377, 1.341, 7.392], [0.643, 5.607, 12.932], [1.363, 6.176, 6.915], [9.362, 0.522, 12.839], [5.959, 2.256, 6.202], [4.835, 10.451, 12.179], [1.162, 3.162, 7.278], [6.44, 9.789, 7.16], [2.242, 2.753, 13.921], [1.189, 6.174, 10.091], [9.658, 9.668, 13.654], [8.837, 1.728, 7.423], [5.156, 6.067, 6.082], [8.263, 9.516, 8.978], [6.666, 4.734, 7.822], [5.213, 7.354, 9.28], [2.699, 3.046, 15.47], [4.788, 8.552, 5.536], [1.234, 7.84, 14.23], [4.797, 6.032, 10.145], [4.737, 2.256, 7.302], [6.686, 0.416, 10.444], [1.644, 3.34, 8.834], [6.424, 5.077, 6.228], [5.941, 9.73, 11.252], [6.214, 9.243, 19.156], [2.334, 0.292, 13.007], [3.949, 3.289, 10.076], [8.926, 6.031, 8.093], [8.643, 1.626, 9.03], [3.774, 10.405, 6.808], [3.66, 9.907, 13.148], [7.077, 5.075, 11.893], [4.245, 7.67, 8.04], [7.83, 5.786, 5.728], [5.265, 8.623, 10.294], [1.404, 4.589, 6.592], [3.476, 5.716, 13.061], [9.787, 5.735, 12.087], [8.938, 6.659, 6.582], [8.978, 0.225, 6.81], [9.189, 0.273, 11.238], [2.813, 1.052, 8.889], [2.411, 5.232, 10.557], [2.584, 2.418, 9.818], [0.078, 1.585, 13.029], [3.74, 4.866, 9.619], [7.087, 9.054, 12.207], [8.029, 9.513, 7.368], [2.444, 7.217, 18.962], [9.597, 1.519, 24.253], [4.349, 9.352, 23.152], [0.85, 7.913, 24.677], [6.098, 1.517, 24.254], [0.968, 3.124, 19.328], [9.597, 6.768, 24.252], [4.278, 9.627, 20.88], [2.599, 8.236, 22.86], [7.847, 9.355, 23.156], [2.598, 6.765, 24.249], [4.352, 4.37, 21.059], [0.845, 5.473, 24.619], [0.848, 4.102, 23.151], [9.645, 5.671, 20.53], [7.843, 5.475, 24.626], [2.588, 0.531, 20.567], [0.813, 9.647, 21.076], [7.849, 2.667, 24.68], [9.652, 9.554, 19.06], [6.098, 2.988, 22.864], [10.19, 1.63, 18.664], [7.849, 7.916, 24.68], [4.347, 7.914, 24.678], [7.846, 4.105, 23.154], [9.779, 7.039, 18.987], [8.033, 8.293, 19.11], [6.148, 0.354, 20.457], [7.912, 9.617, 21.003], [2.598, 2.985, 22.859], [4.346, 2.664, 24.678], [4.09, 8.572, 18.987], [7.843, 0.226, 24.628], [9.586, 0.266, 22.669], [4.325, 10.257, 17.722], [2.27, 9.689, 19.047], [0.85, 2.664, 24.677], [2.593, 0.261, 22.667], [2.642, 5.821, 20.489], [3.673, 1.85, 15.999], [4.516, 6.899, 20.329], [4.343, 3.029, 19.461], [2.669, 1.908, 19.029], [4.806, 7.52, 17.399], [7.817, 4.344, 20.993], [0.848, 9.352, 23.151], [9.597, 8.24, 22.864], [6.093, 0.265, 22.668], [0.845, 0.223, 24.621], [4.348, 4.103, 23.151], [2.594, 5.511, 22.667], [0.872, 1.723, 20.866], [6.013, 4.408, 19.059], [6.098, 6.765, 24.253], [6.092, 5.514, 22.666], [6.069, 5.675, 20.608], [0.885, 4.377, 20.999], [6.336, 9.452, 16.101], [4.348, 0.222, 24.624], [6.345, 1.686, 15.83], [6.099, 8.238, 22.865], [4.392, 1.629, 20.889], [9.586, 5.515, 22.667], [7.696, 3.174, 19.157], [9.685, 0.512, 20.494], [9.598, 2.989, 22.864], [2.598, 1.516, 24.251], [8.284, 5.244, 16.277], [4.348, 5.472, 24.622], [7.968, 1.588, 20.443], [7.537, 7.089, 17.409], [7.721, 6.844, 20.451], [4.132, 10.003, 14.695], [9.641, 4.212, 19.147], [2.679, 4.391, 19.093], [1.461, 3.061, 16.526], [1.418, 7.484, 11.064], [7.834, 7.862, 14.535], [9.388, 1.263, 16.0], [5.943, 4.26, 12.764], [4.917, 7.148, 14.652], [3.804, 4.3, 15.299], [4.947, 5.302, 14.148], [8.069, 2.18, 15.214], [0.695, 0.885, 16.905], [8.568, 3.908, 14.813], [6.003, 1.852, 18.954], [9.965, 8.166, 14.932], [4.925, 0.415, 16.14], [8.085, 1.306, 13.508], [6.48, 5.529, 15.513], [9.761, 6.41, 15.677], [0.866, 6.852, 20.94], [10.277, 9.078, 16.405], [2.079, 6.974, 12.786], [8.002, 3.48, 17.225], [6.097, 7.629, 16.111], [0.803, 8.304, 19.468], [3.35, 8.399, 12.724]]}, "structure_after_r2SCAN": {"cell_angstrom": [10.5, 10.5, 30.0], "elements": "Si O O O O O O Si O Si O O Si O Si Si O O O O O O O Si O Si Si Si O Si O O Si O Si O O O Si Si O O O O O O Si Si O O O O O O Si Si O O O O O Si Si O O O O Si O Si O Si O Hf Hf O Hf Hf Hf O O Hf Hf O O Hf Hf O Hf O O O O O O O Hf O Hf Hf O O O Hf O O O O O O Hf O O Hf O O O Hf O O O Hf O O O Hf O Hf O O O O O O O Hf Hf O Hf Hf O O O O O O O O O O O O O O Nb Nb Sn O O Nb Nb O O O O O Nb O Nb Sn O", "tags": "000101010101000101100110101010011100000101101001111000110010110010111110122221212221221211212122211112212211221111111222222112211121212112212111111111111111111111111111111", "positions_angstrom": [[4.192, 7.309, 6.442], [10.113, 2.678, 7.118], [5.676, 0.878, 5.32], [9.218, 7.127, 12.248], [7.445, 2.252, 6.825], [6.746, 6.391, 12.562], [2.158, 2.069, 6.596], [7.801, 7.612, 12.885], [2.629, 6.923, 6.214], [1.753, 1.575, 12.709], [1.363, 6.406, 8.543], [3.634, 5.006, 8.126], [7.486, 5.762, 8.776], [6.693, 7.176, 8.663], [5.198, 10.013, 6.139], [8.269, 0.335, 9.935], [8.448, 8.192, 6.575], [7.364, 5.117, 10.273], [8.682, 4.568, 12.326], [10.499, 6.681, 6.175], [5.989, 3.708, 5.452], [1.847, 1.971, 11.168], [10.274, 5.452, 10.468], [3.377, 1.341, 7.392], [0.716, 5.536, 12.905], [1.363, 6.176, 6.915], [9.433, 0.464, 12.795], [5.959, 2.256, 6.202], [4.924, 10.342, 12.252], [1.162, 3.162, 7.278], [6.44, 9.789, 7.16], [2.413, 2.685, 13.694], [1.157, 6.156, 10.045], [9.679, 9.584, 13.617], [8.837, 1.728, 7.423], [5.156, 6.067, 6.082], [8.263, 9.516, 8.978], [6.666, 4.734, 7.822], [5.213, 7.354, 9.28], [2.925, 2.806, 15.22], [4.788, 8.552, 5.536], [1.341, 7.776, 13.998], [4.823, 6.058, 10.204], [4.737, 2.256, 7.302], [6.768, 0.397, 10.552], [1.644, 3.34, 8.834], [6.424, 5.077, 6.228], [6.025, 9.663, 11.282], [6.56, 9.167, 19.019], [2.431, 0.144, 13.034], [3.876, 3.32, 10.194], [8.926, 6.031, 8.093], [8.643, 1.626, 9.03], [3.774, 10.405, 6.808], [3.742, 9.719, 13.152], [7.173, 4.952, 11.866], [4.245, 7.67, 8.04], [7.83, 5.786, 5.728], [5.304, 8.63, 10.293], [1.404, 4.589, 6.592], [3.658, 5.53, 12.99], [9.865, 5.623, 12.028], [8.938, 6.659, 6.582], [8.978, 0.225, 6.81], [9.284, 0.235, 11.207], [2.813, 1.052, 8.889], [2.45, 5.376, 10.674], [2.579, 2.405, 9.796], [0.199, 1.434, 13.122], [3.776, 4.888, 9.652], [7.154, 8.928, 12.233], [8.029, 9.513, 7.368], [2.797, 7.141, 18.817], [9.968, 1.44, 24.085], [4.72, 9.273, 22.984], [1.221, 7.834, 24.508], [6.469, 1.438, 24.085], [1.344, 3.036, 19.229], [9.968, 6.689, 24.084], [4.624, 9.558, 20.705], [2.97, 8.157, 22.691], [8.218, 9.276, 22.987], [2.969, 6.686, 24.081], [4.699, 4.299, 20.886], [1.216, 5.394, 24.45], [1.219, 4.023, 22.982], [10.001, 5.574, 20.365], [8.214, 5.396, 24.457], [2.944, 0.447, 20.398], [1.172, 9.542, 20.891], [8.22, 2.588, 24.511], [9.983, 9.452, 18.839], [6.469, 2.909, 22.696], [10.642, 1.465, 18.455], [8.22, 7.837, 24.512], [4.718, 7.834, 24.51], [8.217, 4.026, 22.985], [10.119, 6.936, 18.817], [8.352, 8.195, 18.965], [6.508, 0.288, 20.29], [8.299, 9.535, 20.822], [2.969, 2.906, 22.69], [4.717, 2.585, 24.51], [4.422, 8.501, 18.846], [8.214, 0.147, 24.46], [9.957, 0.187, 22.5], [4.706, 10.247, 17.615], [2.597, 9.624, 18.846], [1.221, 2.585, 24.509], [2.964, 0.182, 22.499], [2.994, 5.74, 20.334], [3.809, 1.562, 15.694], [4.866, 6.832, 20.168], [4.702, 2.948, 19.306], [3.03, 1.831, 18.872], [5.1, 7.453, 17.277], [8.172, 4.264, 20.814], [1.219, 9.273, 22.983], [9.968, 8.161, 22.696], [6.464, 0.186, 22.5], [1.216, 0.144, 24.452], [4.719, 4.024, 22.982], [2.966, 5.432, 22.498], [1.203, 1.621, 20.707], [6.344, 4.351, 18.908], [6.469, 6.686, 24.084], [6.463, 5.435, 22.498], [6.406, 5.61, 20.459], [1.26, 4.3, 20.845], [6.623, 9.384, 15.866], [4.719, 0.143, 24.455], [6.452, 1.744, 15.708], [6.47, 8.159, 22.696], [4.752, 1.547, 20.72], [9.956, 5.436, 22.499], [8.019, 3.13, 19.023], [10.027, 0.371, 20.352], [9.968, 2.91, 22.696], [2.969, 1.437, 24.082], [8.553, 5.281, 16.118], [4.718, 5.392, 24.454], [8.371, 1.505, 20.233], [7.799, 7.038, 17.271], [8.078, 6.748, 20.296], [4.241, 9.686, 14.695], [10.018, 4.07, 19.0], [3.002, 4.309, 18.922], [1.603, 2.63, 16.254], [1.325, 7.476, 11.023], [8.088, 7.647, 14.492], [9.363, 1.118, 15.942], [6.086, 4.085, 12.753], [5.08, 7.014, 14.585], [3.942, 4.111, 15.253], [5.1, 5.162, 14.084], [8.172, 2.227, 15.116], [0.665, 0.868, 16.661], [8.864, 3.899, 14.703], [6.375, 1.791, 18.818], [10.33, 8.239, 14.864], [5.189, 0.252, 15.962], [8.18, 1.288, 13.461], [6.692, 5.424, 15.441], [10.087, 6.598, 15.746], [1.211, 6.761, 20.76], [11.106, 9.434, 16.18], [2.239, 6.756, 12.522], [8.279, 3.528, 17.082], [6.335, 7.532, 15.939], [1.149, 8.21, 19.285], [3.429, 8.226, 12.629]]}, "run_times": ["melt and quench of 2 cells with the learned potential PET-MAD, 64 runs (171 atoms): 3,361 to 6,929 s each on 4 vCPUs (AMD EPYC, Intel Xeon).", "r²SCAN relaxation, 128 runs (171 atoms): 155 to 892 s each on 16 vCPUs (AMD EPYC, Intel Xeon).", "HSE06 single point, 4 runs (171 atoms): 633 to 824 s each on 16 vCPUs (AMD EPYC, Intel Xeon)."]}